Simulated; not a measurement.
{"material": "amorphous Zn₇₀In₃₀ oxide", "nominal_atomic_percent": {"In": 13.95, "O": 53.49, "Zn": 32.56}, "how_its_cells_were_made": "The learned potential PET-MAD-S 1.6 cooled 6 melts of about 100 atoms (starting temperature 2600 to 3200 K) at 58 to 200 K/ps, with its pressure corrected to DFT's, to 45% of their starting temperature, and then to 300 K in a few ps. VASP, in r²SCAN+rVV10 without spin, then relaxed each glass's atoms and volume at 0 K. Springs kept the hot anions from pairing. So fast a quench leaves more disorder than a real glass has, and the composition may really crystallise or unmix.", "cells": 6, "density": {"method": "The volume that VASP's r²SCAN+rVV10 gave after the learned potential's quench.", "known_error": "It was 4% from the measured density (root mean square) in 45 oxide glasses and dense films.", "g_per_cm3": 6.03}, "thermal_conductivity": {"method": "Calculated by the harmonic theory of Allen and Feldman, in r²SCAN+rVV10 without spin, by our plane-wave PAW DFT code. That relaxed each cell's atoms again at its volume, to 0.003 eV/Å, and found its force constants by perturbation theory, at 500 eV and Γ. They were interpolated to 4×4×4 wavevectors, with the long-ranged forces of the Born charges. A mode's diffusivity sums its couplings to the others by the heat flux, and we gave that sum's delta function a Gaussian's standard deviation of 0.89 to 0.94 meV, which is four spacings of the lower half of the modes. The modes have Bose–Einstein statistics, and the structure is frozen at every temperature. Anharmonicity, the long free paths of sound waves, any electrons' heat and a film's interfaces are left out.", "known_error": "It usually reads low, and it failed its check on films. For about 55 bulk oxide glasses at room temperature, it gave a median 0.8 of the measured value, and 0.65 to 1.1 for eight in ten. About a quarter of those were measured as diffusivities, which we multiplied by our own heat capacities. For 19 oxide and nitride films the median was 0.8 too, but that range was 0.5 to 1.6, and it predicted the changes between one laboratory's films no better than assuming none. In–Zn and In–Ga–Zn oxides read 0.45 to 0.75, and no oxide of Hf or Zr could be checked. Other temperatures are nearly unchecked, and the cold values can be much lower still, as Si₃N₄'s was at 100 K.", "numerical_tests": "In tests on three to fourteen oxide cells each, other k-points, a higher cutoff or HSE06 moved the value at 300 K by under 2%. Twice the atoms moved Al₂O₃'s by 2%, and SiO₂'s by −1 ± 8%. VASP's force constants, with our own sum, agreed within 3% in two cells.", "cautions": ["Some of these results are doubtful; see the notes after them."], "at_300_k_w_per_m_k": 0.775, "its_standard_error_over_the_cells": 0.02, "by_cell_at_300_k_w_per_m_k": {"1": 0.784, "2": 0.752, "3": 0.819, "4": 0.69, "5": 0.754, "6": 0.854}, "thermal_diffusivity_at_300_k_mm2_per_s": 0.292, "by_temperature_w_per_m_k": {"100 K": 0.465, "150 K": 0.594, "200 K": 0.68, "250 K": 0.737, "300 K": 0.775, "400 K": 0.821, "500 K": 0.845, "600 K": 0.859}, "notes_on_the_results": {"cautions": ["In cells 1 and 6, the Bragg reflections are near or over our limit for a glass, so there may be some crystalline order."]}}, "minimum_thermal_conductivity": {"method": "Cahill and Pohl's formula, for comparison, with the speeds of sound from Voigt's averages of VASP's r²SCAN+rVV10 elastic constants. For those a learned potential proposed how the ions follow a strain.", "known_error": "For about 75 oxides and nitrides, the value at 300 K was a median 1.0 times the measured one, and 0.7 to 1.6 for eight in ten. Such cells' Young's moduli average about a fifth under the measured ones, so the speeds are probably a tenth low.", "longitudinal_and_transverse_speeds_km_per_s": [4.94, 2.4], "at_300_k_w_per_m_k": 0.9, "at_high_temperature_w_per_m_k": 1.0}, "thermodynamics": {"method": "Our harmonic sums over the same r²SCAN+rVV10 modes of our DFT code, at constant volume.", "known_error": "They weren't checked against measurements. They leave out anharmonicity, expansion, the glass transition and the configurational entropy.", "heat_capacity_j_per_g_k": {"100 K": 0.209, "150 K": 0.296, "200 K": 0.361, "250 K": 0.407, "300 K": 0.439, "400 K": 0.479, "500 K": 0.5, "600 K": 0.512}, "vibrational_entropy_at_300_k_j_per_k_and_mole_of_atoms": 23.5, "zero_point_energy_mev_per_atom": 57.6}, "vibrations": {"method": "Our sums over the same harmonic r²SCAN+rVV10 modes and Allen–Feldman diffusivities of our DFT code, with the cells pooled. A participation ratio is 1 where all atoms share a mode's energy equally.", "known_error": "They weren't checked against measurements. In four cells of various glasses, VASP's wavenumbers agreed within about 5 cm⁻¹ (root mean square). So small a cell describes the lowest band poorly, and overstates a localised mode's participation ratio.", "columns": ["per cent of the modes", "their mean diffusivity in mm²/s", "per cent of the conductivity at 300 K", "their mean participation ratio at Γ", "per cent of the infrared intensity at Γ, by the Born charges of every cell"], "by_wavenumber_per_cm": {"0 to 50": [2.1, 0.762, 6.8, 0.2, 0.3], "50 to 100": [11.4, 0.419, 19.8, 0.32, 1.2], "100 to 150": [14.3, 0.383, 22.5, 0.34, 2.0], "150 to 200": [9.6, 0.363, 14.0, 0.38, 2.6], "200 to 250": [8.4, 0.256, 8.3, 0.36, 5.4], "250 to 300": [6.6, 0.149, 3.6, 0.28, 7.9], "300 to 350": [6.1, 0.171, 3.6, 0.23, 15.4], "350 to 400": [6.5, 0.207, 4.4, 0.24, 19.3], "400 to 450": [7.0, 0.228, 4.9, 0.26, 19.7], "450 to 500": [7.5, 0.23, 4.8, 0.27, 11.3], "500 to 550": [7.2, 0.208, 3.8, 0.25, 6.5], "550 to 600": [6.4, 0.164, 2.5, 0.2, 4.4], "600 to 650": [4.6, 0.101, 1.0, 0.11, 2.4], "650 to 700": [2.2, 0.035, 0.1, 0.05, 1.4], "700 to 750": [0.2, 0.024, 0.0, 0.03, 0.2]}}, "dielectric_response": {"method": "Perturbation theory in r²SCAN+rVV10 by our DFT code, on a shifted 2×2×2 mesh, with the ions' part from the harmonic modes at Γ. One soft mode can dominate that part in a cell, so these are medians over every cell.", "known_error": "These weren't themselves checked against measurements. In 356 oxide cells both constants were a median 2% above those of a method in VASP, whose static constant erred by about 25% against measured oxides. That one was 1.6 to 1.8 times too high for five of nine films with much La or Zr, and only 0.4 to 0.6 of the four highest measured constants, those of Nb₂O₅, SrTa₂O₆, LaLuO₃ and a bismuth borate.", "electronic_dielectric_constant": 4.51, "static_dielectric_constant": 14.4, "mean_born_charges_e": {"In": 3.17, "O": -2.11, "Zn": 2.1}}, "notes_on_the_results": {"remarks": ["1 of the 6 melts showed Bragg peaks at first, and ended amorphous only when cooled again, faster."]}, "run_times": ["r²SCAN+rVV10 relaxation, perturbation theory with a field and Allen–Feldman sums in our DFT code, 6 runs (99 to 101 atoms): 630 to 746 s each on 16 vCPUs (AMD EPYC)."]}